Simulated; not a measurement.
{"formula": "InF", "space_group": "P4/nmm", "property": "lattice thermal conductivity", "of": {"temperature_K": 300}, "method": {"name": "harmonic phonons by finite displacements in r²SCAN+rVV10", "program": "Our DFT code for the forces and phonopy 4.13 for the interpolation, with our own scripts for the force constants and sums", "known_error": "In our tests of r²SCAN, 11 of 136 crystals with a measured structure had an imaginary mode, and in 7 crystals whose lowest mode was at 20i to 73i cm⁻¹, VASP's lay within 9 cm⁻¹ of it."}, "notes": ["The electrons are smeared by 0.15 eV, which weakens any anomaly that comes from the Fermi surface.", "In a metal an imaginary mode can depend on the functional: in our test on a compound without moments, one of about 70i cm⁻¹ in r²SCAN was a real 75 in PBEsol.", "The k-points can move a metal's low modes far: in our tests a denser mesh raised one by half in one metal, and made a large imaginary one real in another."], "caution": "Some of these results are doubtful; see the notes after them.", "values": {"conductivity_W_per_m_K": null}, "structure": {"origin_choice": 2, "cell": {"a": 3.889, "c": 4.873}, "sites": [["In", "2c", 0.25, 0.25, 0.2938], ["F", "2a", 0.75, 0.25, 0]], "relaxed_in": "r²SCAN+rVV10", "starting_structure": "a calculated one from the Alexandria database"}, "ground_state": {"method": "r²SCAN+rVV10", "program": "our DFT code", "energy_above_hull_meV_per_atom": 23, "magnetic_order": "none"}, "notes_on_the_results": {"notes": ["No conductivity was calculated, since the Boltzmann equation needs every phonon to be real.", "The imaginary modes weren't calculated again with more k-points, although too few can make one where the bands are steep.", "There are imaginary modes at 1 of the 7 wavevectors that were calculated. The lowest calculated mode is 59i cm⁻¹ at M. It has 63% of its kinetic energy on F and 37% on In. F moves furthest. So the crystal, as calculated, would distort at 0 K, unless zero-point motion prevents it. Heat can make such a structure stable, which harmonic phonons can't show."]}, "run_times": {"this_property": ["Our DFT code, r²SCAN+rVV10 single point (4 atoms, 2,048 k-points): 9 s on 4 vCPUs (AMD EPYC).", "Our DFT code, r²SCAN+rVV10 single point, 16 runs: from 13 s (4 atoms, 2,048 k-points) to 48 s (16 atoms, 512 k-points) on 16 vCPUs (AMD EPYC), summing to 7.2 min.", "phonopy, phonon spectrum and thermal properties from given force constants (4 atoms): 2 s on 4 vCPUs (AMD EPYC).", "phonopy, phonon density of states from given force constants (4 atoms): 2 s on 4 vCPUs (AMD EPYC).", "Together these used 1.9 vCPU-hours."]}}